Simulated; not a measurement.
{"formula": "Y2IrSi", "space_group": "Amm2", "property": "Bader charges", "method": {"name": "r²SCAN, with Bader's analysis of the density", "program": "our DFT code", "known_error": "In our tests on over 100 crystals, our DFT code's and VASP's mean charges of an element differed by 0.01 e in the median, and by about 0.3 e at most, in perchlorates, where our DFT code's match a calculation with all the electrons."}, "notes": ["A Bader charge is not an oxidation state: in a salt it's usually smaller, and in an alloy it also counts how the atoms share the space.", "Our own script averages the atoms' charges, and gives any maximum of the density on a bond between two like atoms of a non-metal or metalloid to those atoms.", "Electrons between the atoms, as in an electride, count as an atom's unless the density has a maximum there.", "The values leave out spin–orbit coupling."], "values": {"mean_charges_e": {"Y": 1.64, "Ir": -2.31, "Si": -0.97}, "mean_basin_volumes_Å3": {"Y": 16.1, "Ir": 31.4, "Si": 24.3}}, "structure": {"cell": {"a": 3.938, "b": 4.201, "c": 10.631}, "sites": [["Y", "2a", 0, 0, 0], ["Y", "2b", 0.5, 0, 0.2826], ["Ir", "2a", 0, 0, 0.7176], ["Si", "2b", 0.5, 0, 0.5779]], "relaxed_in": "r²SCAN", "starting_structure": "a calculated one from the Alexandria database"}, "ground_state": {"method": "r²SCAN", "program": "our DFT code", "energy_above_hull_meV_per_atom": 44, "magnetic_order": "none"}, "run_times": {"this_property": ["Our DFT code, r²SCAN single point with Bader charges (4 atoms, 2,496 k-points): 41 s on 4 vCPUs (AMD EPYC)."]}}